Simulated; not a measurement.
{"formula": "Y3Al5O12", "space_group": "Ia-3d", "property": "a calculation that gave no result", "of": "a U for most anions' p and metals' d shells, and the gap", "method": {"name": "ACBN0, starting from the crystal as relaxed in r²SCAN", "program": "Octopus 16.4", "in_general": "ACBN0 gives most anions' p shells and most metals' filled or filling d shells a U, from their Hartree–Fock energy, self-consistently in PBEsol without spin–orbit coupling. Its orbitals aren't orthogonalised, which can change gaps by 1 eV. A magnet starts from its ground state's order, and its orbitals' states aren't searched. On 67 crystals, four magnetic, our tests missed measured gaps by 0.5 eV on average, and by up to 2.4. Our own scripts read the gaps from them."}, "notes": ["Its times may leave out other runs that it had begun."], "structure": {"cell": {"a": 12.01}, "sites": [["Y", "24c", 0.125, 0, 0.25], ["Al", "16a", 0, 0, 0], ["Al", "24d", 0.375, 0, 0.25], ["O", "96h", 0.0307, 0.0504, 0.6489]], "relaxed_in": "r²SCAN", "starting_structure": "a measured one from the Crystallography Open Database"}, "notes_on_the_results": {"notes": ["The calculation was stopped at our limit on time or memory, which doesn't show that ACBN0 fails here."]}, "run_times": {"this_calculation": ["Octopus, PBEsol ACBN0 self-consistent DFT+U ground state, unfinished (80 atoms, 2×2×2 k-mesh, 62×62×62 real-space grid): 41 min on 32 vCPUs (Intel Xeon)."]}}